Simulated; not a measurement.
{"formula": "MnAlCl6", "space_group": "C2", "property": "magnetic ordering temperature, exchange couplings and magnons", "method": {"name": "r²SCAN+U+rVV10 (U = 1.7 eV on Mn) fit to collinear orders' energies, with a classical Monte Carlo", "program": "The DFT code and UppASD 6.0.2", "known_error": "On oxides and fluorides with a U it was mostly too low, and came within a quarter of the measured ordering temperature for 7 of 9 in our first test but only 1 of 11 in a second, where it gave 0.1 to 2 times the measured one, and it was far too high for a ferromagnetic iodide."}, "notes": ["The couplings are from the energies of collinear orders, with the relaxed crystal held. 18 runs were made, in cells of up to 32 atoms. The k-meshes have 24 to 60 points.", "The Curie–Weiss temperature is much rougher than an ordering temperature, and can have the wrong sign where couplings compete.", "A coupling's neighbours are the number of such pairs that an atom of its first site has, on average.", "With the same couplings, quantum spins S would have mean-field and Curie–Weiss temperatures (S + 1)/S times as large as these classical ones.", "With a U the couplings and magnons may still be too strong. Classical spins order too low, which can hide that in the temperature.", "The remaining notes are on the crystal's structure and ground state.", "In our tests on five chlorides and bromides, the gap in r²SCAN with a U was up to 1.5 eV too narrow.", "r²SCAN+U+rVV10 can choose the wrong magnetic order, or give one to a crystal that really has none."], "structure": {"cell": {"a": 5.914, "b": 10.593, "c": 6.044, "beta": 106.22}, "sites": [["Mn", "2a", 0, 0, 0], ["Al", "2a", 0, 0.6736, 0], ["Cl", "4c", 0.2205, 0.8251, 0.2326], ["Cl", "4c", 0.239, 0.6552, 0.7627], ["Cl", "4c", 0.2531, 0.0117, 0.7756]], "relaxed_in": "r²SCAN+U+rVV10 (U = 1.7 eV on Mn)", "starting_structure": "a calculated one from the Open Quantum Materials Database"}, "values": {"curie_temperature_K": 11, "mean_field_temperature_K": 15, "curie_weiss_temperature_K": 15, "model_keeps_the_order": true, "magnon_bandwidth_meV": 3.1, "spin_wave_stiffness_meV_Å2": 13, "exchange_stiffness_pJ_per_m": 0.12, "mean_spins_with_what_they_induce_μB": {"Mn": 4.0}, "chief_couplings": [{"pair": "Mn–Mn", "distance_Å": 5.91, "neighbours": 2, "J_meV": 0.75}, {"pair": "Mn–Mn", "distance_Å": 6.04, "neighbours": 2, "J_meV": 0.18}, {"pair": "Mn–Mn", "distance_Å": 6.07, "neighbours": 4, "J_meV": 0.25}, {"pair": "Mn–Mn", "distance_Å": 7.96, "neighbours": 4, "J_meV": 0.22}]}, "ground_state": {"method": "r²SCAN+U+rVV10", "program": "dft", "energy_above_hull_meV_per_atom": 11, "magnetic_order": "ferromagnetic"}, "notes_on_the_results": {"notes": ["They are fitted to E = −Σ J e·e over pairs of unit vectors, so a positive J favours parallel spins. There are 6 couplings, out to 9.1 Å, which take in those of longer bonds. Of the couplings, 2 are too small to tell from none, and taken as none. The fit misses the energies by 0.03 meV per spin, where those energies span 3.1 meV per spin.", "All of one atom's couplings add up to: Mn +3.76 meV.", "In the model this order is stable against every small turn, so no spiral, canting or other order lies lower.", "The magnons are from linear spin-wave theory without anisotropy. Their stiffness is the geometric mean of three principal values that run from 10 to 16 meV Å²."]}, "run_times": {"this_property": ["r²SCAN+U+rVV10 single point, 18 runs (spin-polarised): from 9 s (16 atoms, 54 k-points) to 45 s (32 atoms, 24 k-points) on 16 vCPUs, summing to 6.3 min.", "UppASD, classical Heisenberg Monte Carlo temperature scan with the model's ground state and spin waves (1 spin and 6 couplings per cell, supercells of some thousands of spins): 13 s on 16 vCPUs (Intel Xeon).", "Together these used 1.8 vCPU-hours."]}}